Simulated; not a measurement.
{"formula": "MgZrPd2Sb2", "space_group": "I-42d", "property": "phonon spectrum", "method": {"name": "harmonic phonons by finite displacements in r²SCAN", "program": "The DFT code for the forces and phonopy 4.13 for the interpolation, with our own scripts for the force constants and sums", "known_error": "In our tests of r²SCAN on insulators without moments, the highest optical frequency at Γ, without any longitudinal shift, was typically 1.3% from the measured one (91 crystals) and the entropy at 298 K 1.2% (62), with nine in ten within about 6 and 4%, but one soft polar mode was 30% too low."}, "notes": ["The force constants are from frozen waves at 4 distinct wavevectors, on a superlattice that is at least 12 Å across.", "The LO–TO splitting is from Born charges and ε∞ found by perturbation theory with r²SCAN.", "The optical frequencies at Γ are without the shift of the longitudinal modes.", "The sums over the modes are given whether or not the crystal survives to each temperature, and leave out anharmonicity and thermal expansion.", "An instability between the calculated wavevectors could be missed, as could a weak one to a uniform strain.", "The Debye temperature is that of a Debye spectrum with the same mean frequency, and can lie far from the usual one, which rests on the sound waves.", "The dispersion's lines are in the reciprocal axes of the conventional cell, and run from Γ up to the wave that doubles the primitive cell. A point with * is interpolated, which is least sure for the lowest branches, and can make a real mode imaginary. At ζ = 0 the longitudinal modes have their shift for that direction.", "Wavevectors q are in the reciprocal axes of the conventional cell.", "The values leave out spin–orbit coupling."], "caution": "The crystal's structure or ground state is in some doubt; see the notes after the results.", "structure": {"cell": {"a": 6.329, "c": 12.722}, "sites": [["Mg", "4a", 0, 0, 0], ["Zr", "4b", 0, 0, 0.5], ["Pd", "8d", 0.2576, 0.25, 0.125], ["Sb", "8c", 0, 0, 0.2469]], "relaxed_in": "r²SCAN", "starting_structure": "a calculated one from the Open Quantum Materials Database"}, "values": {"has_imaginary_modes": false, "highest_frequency_cm-1": 234, "optical_frequencies_at_gamma_cm-1": [99, 99, 105, 105, 109, 110, 117, 117, 123, 132, 136, 136, 136, 138, 138, 151, 165, 171, 171, 175, 177, 193, 194, 198, 198, 211, 212, 212, 218, 218, 221, 221, 222], "highest_longitudinal_frequency_at_gamma_cm-1": 228, "frequencies_at_zone_boundary_cm-1": {"q = (0, 0, 1)": [62, 62, 66, 66, 100, 100, 100, 100, 105, 105, 122, 122, 136, 136, 137, 137, 153, 153, 158, 158, 158, 158, 158, 158, 205, 205, 206, 206, 209, 209, 217, 217, 222, 222, 224, 224], "q = (1/2, 0, 1/2)": [62, 69, 71, 77, 89, 96, 105, 107, 108, 122, 123, 124, 132, 133, 140, 142, 151, 151, 153, 163, 165, 168, 170, 183, 193, 195, 201, 202, 207, 211, 213, 214, 220, 222, 224, 233], "q = (1/2, 1/2, 0)": [71, 71, 74, 74, 79, 79, 93, 93, 123, 123, 134, 134, 138, 138, 149, 149, 157, 157, 162, 162, 166, 166, 177, 177, 195, 195, 197, 197, 202, 202, 214, 214, 225, 225, 234, 234]}, "dispersion_cm-1": {"(ζ, 0, 0)": {"ζ = 0": [0, 0, 0, 99, 99, 105, 105, 109, 110, 117, 117, 123, 132, 136, 136, 136, 138, 138, 151, 165, 171, 172, 175, 177, 193, 194, 198, 208, 211, 212, 212, 218, 220, 221, 222, 228], "ζ = 1/2*": [63, 64, 76, 76, 92, 92, 105, 107, 110, 118, 124, 125, 132, 135, 138, 143, 148, 151, 159, 160, 165, 167, 173, 183, 193, 196, 200, 202, 207, 211, 212, 216, 220, 221, 226, 231], "ζ = 1": [62, 62, 66, 66, 100, 100, 100, 100, 105, 105, 122, 122, 136, 136, 137, 137, 153, 153, 158, 158, 158, 158, 158, 158, 205, 205, 206, 206, 209, 209, 217, 217, 222, 222, 224, 224]}, "(ζ, ζ, 0)": {"ζ = 0": [0, 0, 0, 99, 99, 105, 105, 109, 110, 117, 117, 123, 132, 136, 136, 136, 138, 138, 151, 165, 171, 172, 175, 177, 193, 194, 198, 208, 211, 212, 212, 218, 220, 221, 222, 228], "ζ = 1/4*": [41, 49, 81, 86, 87, 95, 97, 101, 112, 122, 127, 127, 131, 136, 139, 141, 147, 149, 162, 163, 167, 170, 175, 177, 195, 197, 198, 205, 205, 207, 213, 215, 221, 225, 228, 228], "ζ = 1/2": [71, 71, 74, 74, 79, 79, 93, 93, 123, 123, 134, 134, 138, 138, 149, 149, 157, 157, 162, 162, 166, 166, 177, 177, 195, 195, 197, 197, 202, 202, 214, 214, 225, 225, 234, 234]}, "(0, 0, ζ)": {"ζ = 0": [0, 0, 0, 99, 99, 105, 105, 109, 110, 117, 117, 123, 133, 136, 136, 136, 138, 138, 151, 165, 171, 171, 175, 177, 194, 197, 198, 198, 212, 212, 218, 218, 221, 221, 222, 226], "ζ = 1/2*": [35, 35, 58, 87, 87, 102, 102, 104, 104, 120, 120, 127, 136, 136, 136, 138, 146, 146, 146, 161, 163, 166, 167, 167, 201, 201, 203, 203, 211, 211, 217, 217, 221, 221, 222, 225], "ζ = 1": [62, 62, 66, 66, 100, 100, 100, 100, 105, 105, 122, 122, 136, 136, 137, 137, 153, 153, 158, 158, 158, 158, 158, 158, 205, 205, 206, 206, 209, 209, 217, 217, 222, 222, 224, 224]}}, "density_of_states": {"bin_width_cm-1": 20, "percent_of_modes": [0, 1, 2, 6, 10, 6, 15, 13, 13, 7, 16, 11]}, "mean_frequency_cm-1": 154, "mean_frequency_by_element_cm-1": {"Mg": 206, "Zr": 171, "Pd": 137, "Sb": 136}, "debye_temperature_of_the_mean_frequency_K": 295, "widest_gap_cm-1": 10, "branch_groups": [{"branches": 24, "range_cm-1": [0, 183], "kinetic_energy_percent": {"Sb": 44, "Pd": 41, "Zr": 11}}, {"branches": 12, "range_cm-1": [193, 234], "kinetic_energy_percent": {"Mg": 42, "Zr": 29, "Pd": 17, "Sb": 12}}], "zero_point_energy_meV_per_atom": 28.6, "vibrational_free_energy_meV_per_atom": {"50 K": 28, "100 K": 24, "200 K": 4, "298 K": -26, "600 K": -165, "1000 K": -408}, "vibrational_entropy_J_per_K_mol_atoms": {"50 K": 3.3, "100 K": 11.7, "200 K": 25.5, "298 K": 34.8, "600 K": 51.7, "1000 K": 64.4}, "isochoric_heat_capacity_J_per_K_mol_atoms": {"50 K": 7.4, "100 K": 16.7, "200 K": 22.4, "298 K": 23.7, "600 K": 24.6, "1000 K": 24.8}, "isochoric_specific_heat_at_298_K_J_per_g_K": 0.249, "mean_on_site_force_constant_N_per_m": {"Mg": 63, "Zr": 168, "Pd": 130, "Sb": 145}, "rms_displacement_along_one_axis_at_298_K_Å": {"Mg": 0.099, "Zr": 0.07, "Pd": 0.079, "Sb": 0.074}, "rms_displacement_along_one_axis_at_0_K_Å": {"Mg": 0.06, "Zr": 0.035, "Pd": 0.037, "Sb": 0.034}, "rms_displacement_by_axis_at_298_K_Å": {"Mg": {"c": 0.098, "perpendicular to c": 0.1}, "Zr": {"c": 0.071, "perpendicular to c": 0.07}, "Pd": {"c": 0.08, "perpendicular to c": 0.079}, "Sb": {"c": 0.074, "perpendicular to c": 0.074}}}, "ground_state": {"method": "r²SCAN", "program": "dft", "energy_above_hull_meV_per_atom": 0, "magnetic_order": "none"}, "notes_on_the_results": {"notes": ["The zone's boundary is listed only where a wave doubles the cell. The softest mode there has 43% of its kinetic energy on Sb, 42% on Pd and 11% on Zr, and moves the atoms mostly perpendicular to c.", "The remaining notes are on the crystal's structure and ground state.", "Without spin–orbit coupling, a narrow gap in r²SCAN of a compound of Sb, Te, Hg or Tl can be too wide as well as too narrow."]}, "run_times": {"this_property": ["r²SCAN single point (12 atoms, 256 k-points): 55 s on 4 vCPUs (AMD EPYC).", "r²SCAN single point, 45 runs: from 26 s (12 atoms, 256 k-points) to 94 s (24 atoms, 128 k-points) on 16 vCPUs, summing to 42 min.", "r²SCAN DFPT permittivity and Born charges with their ground state (12 atoms, 147 k-points, 8×8×8 k-mesh for the density and further k-points of its own for the field's response): 75 s on 16 vCPUs (AMD EPYC).", "phonopy, phonon spectrum and thermal properties from given force constants (12 atoms): 3 s on 4 vCPUs (AMD EPYC).", "phonopy, phonon density of states from given force constants (12 atoms): 2 s on 4 vCPUs (AMD EPYC).", "phonopy, phonon dispersion from given force constants (12 atoms): 2 s on 4 vCPUs (AMD EPYC).", "Together these used 12 vCPU-hours."]}}